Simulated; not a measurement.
{"formula": "Y(NH3)(BH4)3", "space_group": "Cmc2_1", "property": "spin–orbit splittings at the band edges", "method": {"name": "r²SCAN with spin–orbit coupling", "program": "dft", "known_error": "In our tests on 11 semiconductors with no atom heavier than tellurium, r²SCAN's split-off energies were typically 5% under the measured ones (in Carrier and Wei, arXiv:cond-mat/0403409), while its gaps are usually too narrow, and its spin splittings have had only one test against measurement (Sakano et al., arXiv:1205.3005)."}, "notes": ["The bands, and so the gap, were made self-consistent with spin–orbit coupling, with no atom moved.", "Coordinates of k are in the reciprocal axes of the conventional cell.", "The remaining notes are on the crystal's structure and ground state.", "The gap in r²SCAN+rVV10 is typically 20 to 30% too narrow, by our tests."], "structure": {"cell": {"a": 7.768, "b": 7.661, "c": 11.564}, "sites": [["N", "4a", 0, 0.2343, -0.0099], ["H", "4a", 0, 0.0854, 0.3421], ["H", "4a", 0, 0.1031, 0.9744], ["H", "4a", 0, 0.1653, 0.5079], ["H", "8b", 0.1052, 0.283, 0.9486], ["H", "8b", 0.1272, 0.2993, 0.3842], ["H", "8b", 0.1276, 0.0266, 0.1714], ["H", "8b", 0.1488, 0.4858, 0.5927], ["H", "8b", 0.1642, 0.4769, 0.7688], ["H", "8b", 0.2065, 0.2673, 0.674], ["Y", "4a", 0, 0.2939, 0.1988], ["B", "4a", 0, 0.21, 0.4087], ["B", "8b", 0.2231, 0.4259, 0.6766]], "relaxed_in": "r²SCAN+rVV10", "starting_structure": "a calculated one from the Materials Project"}, "values": {"r²SCAN_gap_without_the_coupling_eV": 5.11, "r²SCAN_gap_with_the_coupling_eV": 5.11, "valence_top_at": "zone-boundary point k = (1, 0, 0)", "conduction_bottom_at": "Γ", "valence_spin_splitting_meV": 0, "valence_spin_splitting_coefficient_α_eV_Å": "under 0.05", "conduction_spin_splitting_meV": 0, "conduction_spin_splitting_coefficient_α_eV_Å": "under 0.05"}, "ground_state": {"method": "r²SCAN+rVV10", "program": "dft", "energy_above_hull_meV_per_atom": 8, "magnetic_order": "none"}, "notes_on_the_results": {"notes": ["Without the coupling, neither edge is a threefold level that lies clear of the other bands, so no split-off energy is given.", "Spins at the valence edge: the band's two branches lie within 1 meV of each other. Near the zone-boundary point k = (1, 0, 0) they have no splitting that is linear in k, or one with a coefficient under 0.05 eV Å.", "Spins at the conduction edge: the band's two branches lie within 1 meV of each other. Near Γ they have no splitting that is linear in k, or one with a coefficient under 0.05 eV Å. The fit gives about 0.006, which is too small to be resolved here."]}, "run_times": {"this_property": ["r²SCAN single point (40 atoms, 36 k-points): 17 s on 4 vCPUs (AMD EPYC).", "r²SCAN single point (40 atoms, 144 k-points): 11 s on 16 vCPUs (AMD EPYC).", "r²SCAN single point with band energies, 2 runs (40 atoms, 36 k-points): 9 s (bands at 18 k-points) and 11 s (bands at 38 k-points) on 16 vCPUs (AMD EPYC).", "r²SCAN single point with band energies (40 atoms, 36 k-points, bands at 7 k-points): 17 s on 4 vCPUs (AMD EPYC).", "r²SCAN+SOC single point with band energies (40 atoms, 36 k-points, with a search for the band edges over many further k-points): 45 s on 16 vCPUs (AMD EPYC).", "Together these used 23 vCPU-minutes."]}}